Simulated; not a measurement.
{"formula": "Te", "space_group": "Pnnm", "property": "relaxed structure and formation energy", "method": {"name": "r²SCAN+rVV10", "program": "dft", "known_error": "On crystals of molecules or chains in our tests, it missed measured formation enthalpies by 0.07 eV per atom and volumes by 3% on average. Its competing phases and elements may have used any of our builds. Put on one zero, their energies agreed within 0.13 meV per atom in nine of ten, but about one magnetic run in fifty ended in another state."}, "notes": ["DFT took every step of the relaxation. No distortion of lower symmetry was looked for, except any that an order of spins or orbitals brings, so the crystal may be unstable against one.", "The values with spin–orbit coupling rest on a further run, with no atom moved. All the others leave it out.", "The hull is built from a list of measured and predicted phases of these elements, in the same method. Most of those were relaxed by a learned potential and then loosely by DFT, which in a few left the potential's cell as it was.", "The states at the Fermi level are averaged over about 0.1 eV.", "The formation energy is relative to trigonal Te."], "caution": "Some of these results are doubtful; see the notes after them.", "structure": {"cell": {"a": 5.277, "b": 8.11, "c": 3.095}, "sites": [["Te", "4g", 0.1991, 0.1094, 0]], "relaxed_in": "r²SCAN+rVV10", "before_relaxation": {"source": "a calculated one from the Materials Project", "space_group": "P2_12_12", "cell": {"a": 5.471, "b": 8.369, "c": 3.08}, "sites": [["Te", "4c", 0.1892, 0.1069, 0.2639]]}}, "values": {"formation_energy_eV_per_atom": 0.105, "energy_above_hull_meV_per_atom": 107, "cohesive_energy_eV_per_atom": 2.4, "band_gap_eV": 0.0, "states_at_fermi_level_per_eV_per_atom": 0.48, "unenhanced_sommerfeld_coefficient_mJ_per_K2_per_mol_of_atoms": 1.12, "density_g_per_cm3": 6.4, "volume_Å3_per_atom": 33.12, "magnetic_order": "none", "formation_energy_with_spin_orbit_eV_per_atom": 0.098, "band_gap_with_spin_orbit_eV": 0.0, "states_at_fermi_level_with_spin_orbit_per_eV_per_atom": 0.43, "dimensions_of_bonding": 1, "is_polar": false, "nearest_neighbours_Å": {"Te–Te": 2.75}, "neighbours": {"Te": "3 Te (1 at 2.75 and 2 at 3.10 Å)"}}, "measured": ["Measured on Te (trigonal): band gap 0.33 eV (300 K, direct).", "Measured on Te (hexagonal): band gap 0.32 eV (300 K, direct).", "Measured on Te (P3221): band gap 0.33 eV.", "Measured on Te (P3121): cohesive energy 199 kJ/mol, or 2.06 eV per atom (enthalpy of atomization).", "Measured on Te (P3121): cohesive energy 1.99 eV per atom (0 K).", "Measured on Te (P3121): cohesive energy 196.6 kJ/mol (standard enthalpy of atomization).", "Measured on Te (hcp): density 6240 kg/m³.", "Measured on Te (hexagonal (trigonal symmetry), P3121): density 6.24 g/cm³ (298 K).", "Measured on Te (P3121): density 6.232 g/cm³ (298 K).", "Measured on Te (amorphous): formation enthalpy 2.7 kcal/mol (298 K, amorphous precipitate).", "Measured on Te (amorphous): formation enthalpy 2.7 kcal/mol (298 K, relative to crystalline Te).", "Measured on Te (P3121): volume 33.99 Å³/atom (diffraction).", "Measured on Te (P3121): volume 33.94 Å³/atom (diffraction).", "Measured on Te (P3121): volume 34.00 Å³/atom (diffraction)."], "notes_on_the_results": {"notes": ["The crystal's relaxation began in space group P2_12_12 with 4 atoms in the primitive cell, and ended within 0.03 Å of the higher symmetry of space group Pnnm.", "The strongest bonds, judged by their lengths, form chains, and the shortest contact between those is Te–Te at 3.64 Å.", "Started from a learned potential's guess instead, DFT relaxes the crystal into another form, which isn't clearly lower.", "The crystal lies 107 meV per atom above another structure of this formula, a measured one (COD 9008580) in space group P3_221. That structure has a formation energy of −0.002 eV per atom and 34.4 Å³ per atom, and is listed with 3 atoms in its primitive cell. On its own mesh of k-points, that structure's gap is 0.7 eV in r²SCAN+rVV10 (a full calculation, which looks between those k-points, may find it up to 1 eV narrower, or closed).", "No moments survive from a start with parallel spins."]}, "run_times": {"relaxation_and_ground_state": ["The learned potential PET-MAD, first guess at the structure, which DFT may not use (4 atoms): 15 s on 4 vCPUs (AMD EPYC).", "r²SCAN+rVV10 single point, 2 runs (4 atoms, 60 k-points, spin-polarised): 12 to 13 s each on 4 vCPUs (Intel Xeon).", "r²SCAN+rVV10 relaxation, 4 runs (4 atoms): from 19 s (120 k-points, 7 steps) to 63 s (270 k-points, 14 steps) on 4 vCPUs (Intel Xeon), summing to 2.7 min.", "r²SCAN+rVV10 relaxation, 2 runs (4 atoms): 39 s (1,512 k-points, 8 steps) and 97 s (1,620 k-points, 11 steps) on 16 vCPUs (Intel Xeon).", "r²SCAN+rVV10 single point with band energies (4 atoms, 336 k-points, bands at 285 k-points): 5 s on 16 vCPUs (AMD EPYC).", "r²SCAN+rVV10 single point with density of states (4 atoms, 1,463 k-points): 20 s on 16 vCPUs (Intel Xeon).", "r²SCAN+rVV10+SOC single point with density of states (4 atoms, 1,463 k-points): 42 s on 16 vCPUs (Intel Xeon).", "Together these used 68 vCPU-minutes."]}}